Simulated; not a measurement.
{"formula": "InGaAlSb3", "space_group": "Imm2", "property": "shifts of the vibrations at Γ with pressure", "method": {"name": "harmonic modes at Γ, from force constants by displacements in r²SCAN+rVV10, in cells with 2% less and more volume, with the shape and atoms relaxed", "program": "The DFT code, with our own scripts for the modes and their slopes", "known_error": "In our tests on 14 insulators without moments, half of 62 measured slopes, all under 10 cm⁻¹ per GPa, were met within 0.4, and nine in ten within 1.1."}, "notes": ["A Grüneisen parameter is −d ln ν/d ln V, and a slope is that times the frequency over the bulk modulus, both at zero pressure and 0 K.", "Under 50 cm⁻¹ neither a Grüneisen parameter nor a slope counts as a value, since a small error in the forces can change them much.", "In our tests, two codes' Grüneisen parameters differed by up to 0.15 for lines above 170 cm⁻¹, and mostly by up to 0.4 for those from 90 to 150, and none under 90 was compared. For a line near 90 cm⁻¹ that pressure softens fast, they were −5.9 and −4.4.", "Polar modes are taken at their transverse frequencies.", "The values leave out spin–orbit coupling.", "The remaining notes are on the crystal's structure and ground state.", "Without spin–orbit coupling, a narrow gap in r²SCAN+rVV10 of a compound of Sb, Te, Hg or Tl can be too wide as well as too narrow.", "With spin–orbit coupling a gap in r²SCAN+rVV10 is usually too narrow, so it needn't be nearer the real one than the gap without."], "values": {"highest_mode_slope_cm-1_per_GPa": 6.4, "highest_mode_gruneisen_parameter": 1.04, "least_gruneisen_parameter_of_modes_from_50_cm-1": -1.1, "modes": [{"frequency_cm-1": 45, "symmetry": "B1", "allowed_in": "Raman and infrared", "gruneisen_parameter": null, "slope_cm-1_per_GPa": null, "kinetic_energy_and_motion": "Sb 52%, In 31%, Ga 16%"}, {"frequency_cm-1": 46, "symmetry": "B2", "allowed_in": "Raman and infrared", "gruneisen_parameter": null, "slope_cm-1_per_GPa": null, "kinetic_energy_and_motion": "Sb 54%, In 34%"}, {"frequency_cm-1": 60, "symmetry": "B2", "allowed_in": "Raman and infrared", "gruneisen_parameter": -1.1, "slope_cm-1_per_GPa": -1.2, "kinetic_energy_and_motion": "Sb 70%, Ga 20%"}, {"frequency_cm-1": 62, "symmetry": "B1", "allowed_in": "Raman and infrared", "gruneisen_parameter": -1.1, "slope_cm-1_per_GPa": -1.3, "kinetic_energy_and_motion": "Sb 74%"}, {"frequency_cm-1": 120, "symmetry": "A1", "allowed_in": "Raman and infrared", "gruneisen_parameter": 1.2, "slope_cm-1_per_GPa": 2.7, "kinetic_energy_and_motion": "Sb 67%, In 23%"}, {"frequency_cm-1": 131, "symmetry": "A1", "allowed_in": "Raman and infrared", "gruneisen_parameter": 1.3, "slope_cm-1_per_GPa": 3.3, "kinetic_energy_and_motion": "Sb 89%"}, {"frequency_cm-1": 177, "symmetry": "B1", "allowed_in": "Raman and infrared", "gruneisen_parameter": 1.37, "slope_cm-1_per_GPa": 4.6, "kinetic_energy_and_motion": "Sb 54%, In 46%"}, {"frequency_cm-1": 182, "symmetry": "B2", "allowed_in": "Raman and infrared", "gruneisen_parameter": 1.37, "slope_cm-1_per_GPa": 4.7, "kinetic_energy_and_motion": "Sb 54%, In 44%"}, {"frequency_cm-1": 188, "symmetry": "A1", "allowed_in": "Raman and infrared", "gruneisen_parameter": 1.21, "slope_cm-1_per_GPa": 4.3, "kinetic_energy_and_motion": "In 55%, Sb 44%"}, {"frequency_cm-1": 203, "symmetry": "B2", "allowed_in": "Raman and infrared", "gruneisen_parameter": 1.56, "slope_cm-1_per_GPa": 6.0, "kinetic_energy_and_motion": "Ga 58%, Sb 40%; stretches Ga–Sb"}, {"frequency_cm-1": 207, "symmetry": "B1", "allowed_in": "Raman and infrared", "gruneisen_parameter": 1.63, "slope_cm-1_per_GPa": 6.4, "kinetic_energy_and_motion": "Ga 61%, Sb 38%; stretches Ga–Sb"}, {"frequency_cm-1": 215, "symmetry": "A1", "allowed_in": "Raman and infrared", "gruneisen_parameter": 1.09, "slope_cm-1_per_GPa": 4.4, "kinetic_energy_and_motion": "Ga 72%, Sb 28%; stretches Ga–Sb"}, {"frequency_cm-1": 301, "symmetry": "B1", "allowed_in": "Raman and infrared", "gruneisen_parameter": 1.41, "slope_cm-1_per_GPa": 8.0, "kinetic_energy_and_motion": "Al 81%, Sb 19%; stretches Al–Sb"}, {"frequency_cm-1": 304, "symmetry": "B2", "allowed_in": "Raman and infrared", "gruneisen_parameter": 1.47, "slope_cm-1_per_GPa": 8.4, "kinetic_energy_and_motion": "Al 82%, Sb 18%; stretches Al–Sb"}, {"frequency_cm-1": 324, "symmetry": "A1", "allowed_in": "Raman and infrared", "gruneisen_parameter": 1.04, "slope_cm-1_per_GPa": 6.4, "kinetic_energy_and_motion": "Al 91%; stretches Al–Sb"}], "bulk_modulus_GPa": 53, "percent_change_of_axes_for_1_percent_of_volume": {"a": 0.34, "b": 0.34, "c": 0.32}}, "structure": {"cell": {"a": 4.417, "b": 4.424, "c": 18.834}, "sites": [["In", "2a", 0, 0, 0], ["Ga", "2a", 0, 0, 0.3305], ["Al", "2a", 0, 0, 0.6705], ["Sb", "2b", 0, 0.5, 0.2509], ["Sb", "2b", 0, 0.5, 0.5911], ["Sb", "2b", 0, 0.5, 0.9095]], "relaxed_in": "r²SCAN+rVV10", "starting_structure": "a calculated one from the Materials Project"}, "ground_state": {"method": "r²SCAN+rVV10", "program": "dft", "energy_above_hull_meV_per_atom": 13, "magnetic_order": "none"}, "notes_on_the_results": {"notes": ["A separate calculation of its harmonic spectrum, by frozen waves, found no imaginary mode at its own wavevectors."]}, "run_times": {"this_property": ["r²SCAN+rVV10 relaxation in a fixed cell, 6 runs (6 atoms, 200 k-points): from 6 s (1 step) to 13 s (4 steps) on 16 vCPUs (AMD EPYC), summing to 63 s.", "r²SCAN+rVV10 finite-difference Γ-point phonons with their ground state, 4 runs (6 atoms): from 65 s (200 k-points) to 3.7 min (800 k-points) on 16 vCPUs (AMD EPYC), summing to 11 min.", "Together these used 3.2 vCPU-hours."]}}